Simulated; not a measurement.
{"property": "adsorption energy", "adsorbate": "Mo(NtBu)2(NMe2)2", "adsorbate_name": "bis(tert-butylimido)bis(dimethylamido)molybdenum", "adsorbate_formula": "C12H30MoN4", "surface": "bare Cu(111)", "series": ["Adsorption of compounds of Mo on bare Cu(111), changing the ligands", "Adsorption of Mo(NtBu)2(NMe2)2 on the close-packed faces of bare metals, changing the metal", "Adsorption of Mo(NtBu)2(NMe2)2 on the metals, nitrides and oxides that meet in selective deposition, changing the surface"], "definition": "The energy of the slab with one adsorbate, less those of the relaxed clean slab and the free adsorbate, so that a negative one means binding. It has no zero-point, thermal or spin–orbit term.", "method": "Plane-wave PAW DFT, with a dipole correction and Gaussian smearing of 0.2 eV, extrapolated to none. r²SCAN+rVV10 relaxed the slabs at a cutoff of 570 eV with a shifted 2×2 mesh, and their energies are single points with a shifted 3×3 mesh. rev-vdW-DF2 and vdW-DF2 each relaxed the lowest structure and its references again, with no search of its own (so a looser form may be lower in it) and with the slab scaled to its own lattice, at 510 eV (570 for vdW-DF2). The free adsorbate is in a box, at Γ with 0.01 eV of smearing, relaxed from a conformer that the learned potential OrbMol chose. The DFT code's cutoffs are the middle of a smooth edge, and its single points have its search for lower electronic states. The slab's runs have no spin, and that with the adsorbate was tested for a magnetic state.", "slab": "The slab was cut from the bulk crystal, with 4 atomic layers. The lowest 2 are held at the bulk's places. Its pattern was then repeated in a wider cell. Its cell has 108 Cu, and one adsorbate on one side, which is 0.67 per nm².", "search": "The learned potential PET-MAD with D3 and another learned potential proposed poses from 240 starts and 48 further moves. DFT took a few steps in 10 trials, and went on to relax 4. The search was for the whole molecule, and didn't look for its reactions, whose products may lie much lower. Starts were put in contact, so a barrier may lie between the gas and a structure here.", "known_errors": "Against 16 measured energies of NH₃ and small organic molecules on Cu, Ag, Au and Pt, r²SCAN+rVV10 failed our check. It missed them by 0.22 eV on average (31% of their mean), always binding too strongly, and changes between like cases by 0.22 eV (42%). The other methods' errors in the energies were 11% in rev-vdW-DF2, 34% in vdW-DF2 and 55% in RPBE (4 cases). None of those adsorbates had Mo. Against the RPA on its own structures, on Cu, Ru, Mo and TiN, r²SCAN+rVV10 bound molecules more strongly by 0.42 eV on average (44%, in 38 cases), and atoms and radicals by 0.45 eV (12%, in 17). rev-vdW-DF2 did so by 21% and 13%. In 70 random cases, two searches that were at least as thorough as this one differed by over 0.05 eV in five (by up to 1.2 eV, or about 50%), and in a sixth only one of them found a minimum with the molecule whole. So a lower structure is missed in a few per cent or more. In 25 cases, 1.3 to 2 times the area moved the energy by 0.02 eV on average (1%), and 0.19 at most. On ten metallic faces two more held layers moved CO's and O's energies by 0.06 eV on average (2%), and by 0.13 at most.", "adsorption_energy_eV": {"r²SCAN+rVV10": -1.97, "rev-vdW-DF2": -1.35, "vdW-DF2": -0.79}, "agreement": "The 3 functionals agree on the sign. They span 1.18 eV, or 60% of r²SCAN+rVV10's value.", "log10_of_the_desorption_rate_per_s": {"about": "Only an estimate, which takes the binding energy for the barrier. Its prefactor of 1e16 per second is assumed, and could be off by two or three powers of ten. Each 0.1 eV of error in the energy is about another, and r²SCAN+rVV10 mostly binds too strongly, so the true rate is probably higher, and may lie outside the range. A reaction may come first.", "150 °C": {"r²SCAN+rVV10": -7, "range_over_the_functionals": [-7, 7]}, "300 °C": {"r²SCAN+rVV10": -1, "range_over_the_functionals": [-1, 9]}}, "in_r²SCAN+rVV10": {"geometry": {"about": "A bond here is a distance within 0.4 Å of the sum of two covalent radii, or 0.3 Å with H.", "binding": "3 of its N are each bonded to 1 Cu of the surface.", "bonds_to_the_surface": {"adsorbate N (which had bonds to 2 C and 1 Mo) to surface Cu": {"ang": [2.09, 2.1], "bond_index_ICOBI": [0.18, 0.17]}, "adsorbate N (which had bonds to 1 C and 1 Mo) to surface Cu": {"ang": [2.22], "bond_index_ICOBI": [0.16]}}, "height_of_its_lowest_N_over_the_outermost_Cu_ang": 2.26, "its_most_changed_bonds_free_and_adsorbed_ang": {"Mo–N": [[1.969, 2.066], [1.969, 2.061], [1.756, 1.799], [1.756, 1.754]], "C–N": [[1.438, 1.474], [1.447, 1.47], [1.447, 1.47], [1.447, 1.464]]}, "largest_move_in_the_slab_but_for_H_ang": {"Cu": 0.36}, "shortest_distance_to_its_periodic_images_ang": 5.65}, "parts_of_the_energy_eV": {"straining_the_slab": 0.54, "straining_the_adsorbate": 1.11, "between_its_periodic_images_without_the_slab": -0.01, "joining_the_two_in_those_shapes": -3.61}, "rVV10's_term_within_the_whole_eV": -1.32, "bader_charges_e": {"net_on_the_adsorbate's_atoms": -0.1, "at_its_closest_bonds_before_and_after": {"adsorbate N (which had bonds to 2 C and 1 Mo)": [-1.19, -1.15], "adsorbate N (which had bonds to 1 C and 1 Mo)": [-1.16, -1.09], "surface Cu": [-0.03, 0.1]}}, "dipole_of_the_free_adsorbate_debye": 0.07, "work_function_clean_and_covered_eV": [4.94, 3.21], "d_band_centre_of_the_clean_site_from_the_fermi_level_eV": {"Cu": -2.6}, "other_relaxed_structures": [{"binding": "3 of its N are each bonded to 1 Cu of the surface.", "closest_bonds": ["adsorbate N (which had bonds to 2 C and 1 Mo) to surface Cu, 2.10 Å", "adsorbate N (which had bonds to 2 C and 1 Mo) to surface Cu, 2.11 Å"], "energy_from_the_same_zero_eV": -1.94}, {"binding": "2 of its N are each bonded to 1 Cu of the surface; its Mo is bonded to 2 Cu of the surface.", "closest_bonds": ["adsorbate N (which had bonds to 2 C and 1 Mo) to surface Cu, 2.05 Å", "adsorbate N (which had bonds to 2 C and 1 Mo) to surface Cu, 2.05 Å"], "energy_from_the_same_zero_eV": -1.88}], "structure": {"about": "In Å, from the slab's nearest atom, with z along the outward normal.", "cell_ang": [[13.081, 0.0, 0.0], [-6.541, 11.329, 0.0], [0.0, 0.0, 30.0]], "adsorbate": ["Mo 1.42 0.17 2.48", "C 2.11 -3.68 3.06", "C 2.94 -2.41 3.16", "C 4.38 -2.68 2.71", "C 2.99 -1.95 4.61", "N 2.34 -1.37 2.31", "H 2.02 -4.02 2.02", "H 1.10 -3.52 3.45", "H 2.58 -4.49 3.62", "H 4.97 -1.76 2.67", "H 4.86 -3.38 3.40", "H 4.40 -3.15 1.72", "H 1.99 -1.74 4.98", "H 3.59 -1.05 4.71", "H 3.43 -2.74 5.22", "C 2.17 1.15 6.31", "C 0.86 1.02 5.51", "C -0.06 0.00 6.19", "C 0.16 2.39 5.47", "N 1.17 0.57 4.17", "H 2.66 0.18 6.41", "H 2.85 1.85 5.82", "H 1.95 1.53 7.31", "H -1.01 -0.07 5.65", "H 0.39 -0.99 6.21", "H -0.27 0.32 7.21", "H 0.81 3.15 5.04", "H -0.10 2.69 6.48", "H -0.75 2.35 4.88", "C 2.26 3.00 2.53", "N 2.73 1.70 2.02", "C 4.08 1.47 2.53", "H 2.83 3.82 2.07", "H 1.21 3.16 2.30", "H 2.41 3.04 3.62", "H 4.75 2.30 2.23", "H 4.49 0.54 2.14", "H 4.08 1.42 3.63", "C -1.44 0.86 2.51", "N -0.55 -0.19 2.00", "C -1.03 -1.48 2.51", "H -1.06 1.85 2.27", "H -1.56 0.76 3.59", "H -2.44 0.77 2.05", "H -0.43 -2.30 2.11", "H -2.07 -1.64 2.21", "H -0.98 -1.51 3.61"], "nearest_atoms_of_the_slab": ["Cu 0.00 0.00 0.00", "Cu 2.29 1.32 0.01", "Cu 4.45 -2.53 -0.30", "Cu 2.28 -1.31 0.09", "Cu 2.25 -3.80 -0.30", "Cu -2.16 1.28 -0.33", "Cu 2.26 3.84 -0.33", "Cu 0.07 -2.55 -0.32", "Cu 4.46 -0.01 -0.31", "Cu -2.15 -1.27 -0.33", "Cu 4.46 2.55 -0.33", "Cu 4.43 -5.05 -0.29", "Cu 0.06 2.54 -0.29", "Cu 6.62 -3.78 -0.29", "Cu -4.31 0.00 -0.28", "Cu 4.44 5.05 -0.28", "Cu 0.07 -5.04 -0.28", "Cu 2.25 -6.30 -0.28", "Cu -2.12 -3.78 -0.29", "Cu 6.62 1.26 -0.29", "Cu -2.12 3.78 -0.28", "Cu 0.07 5.04 -0.28", "Cu 6.62 -1.26 -0.28", "Cu -4.30 -2.52 -0.28", "Cu -4.31 2.53 -0.27", "Cu 6.62 3.79 -0.27", "Cu 2.25 6.31 -0.27"]}}, "as_the_other_functionals_relaxed_it": {"rev-vdW-DF2": {"lattice_longer_by_percent": 1.3, "binding": "2 of its N are each bonded to 1 Cu of the surface; its Mo is bonded to 1 Cu of the surface.", "bond_from_its_N_to_Cu_ang": 2.13}, "vdW-DF2": {"lattice_longer_by_percent": 5.4, "binding": "No atom of it is within bonding distance of the surface, and it has no ordinary hydrogen bond.", "distance_from_its_H_to_Cu_ang": 2.67}}, "orbital_levels_from_the_vacuum_eV": {"about": "An empty level within 1.2 eV of the vacuum is left out.", "r²SCAN+rVV10": {"free_adsorbate": {"highest_filled": -4.57}}}, "runs_below": "They are those on the slab with its adsorbate, and any that ran out of memory. The references' had like inputs, and are left out with their warnings. The first steps were stopped after six on purpose, which the DFT code can call a failure.", "run_times": ["relaxations with a learned potential, and not DFT (155 atoms): 67 s on one shared H100.", "search for poses with the learned potential PET-MAD-S 1.6.0 and D3 (155 atoms): 2,836 s on 16 vCPUs (AMD EPYC).", "run in the DFT code that needed more memory, 10 runs: 26 to 377 s each on 8 vCPUs (AMD EPYC).", "r²SCAN+rVV10 first steps from several poses in the DFT code, 3 runs (155 atoms): 1,093 to 1,822 s each on 16 vCPUs (AMD EPYC).", "r²SCAN+rVV10 relaxation, 4 runs (155 atoms): 824 to 1,381 s each on 16 vCPUs (AMD EPYC).", "r²SCAN+rVV10 single point (155 atoms): 2,152 s on 32 vCPUs (AMD EPYC).", "r²SCAN+rVV10 single point, 2 runs (155 atoms): 859 to 1,022 s each on 16 vCPUs (AMD EPYC).", "rev-vdW-DF2 relaxation (155 atoms): 743 s on 16 vCPUs (AMD EPYC).", "rev-vdW-DF2 single point (155 atoms): 178 s on 32 vCPUs (AMD EPYC).", "vdW-DF2 relaxation (155 atoms): 827 s on 16 vCPUs (AMD EPYC).", "vdW-DF2 single point (155 atoms): 205 s on 32 vCPUs (AMD EPYC)."]}